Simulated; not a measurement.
{"step": "CO* → C* + O*", "covered_by": "O*, 4 in the cell, or 3.7 a nm²", "face": "Ir(211)", "about": "Part of a network of reactions for the thermal atomic layer deposition of Ir on itself. The slab was cut from the crystal at rev-vdW-DF2's lattice (a = 3.859 Å), and is 8.5 Å thick, with its lowest 50% of atoms held. It has (111) terraces three atoms wide, between (100) steps. In rev-vdW-DF2's tests of this slab with Cl, CO and an adatom, a finer k-mesh than the energies' moved an energy of adsorption by up to 0.008 eV (0.4%), a wider cell (where the site was the same) by 0.009 eV (0.5%), and more held layers by 0.02 eV (1.2%), where the percentages are of those energies' mean size.", "method": "Plane-wave PAW DFT in our DFT code. rev-vdW-DF2 made the structures and vibrations, from starts that learned potentials proposed, and r²SCAN+rVV10, optB88-vdW and RPBE are single points on those structures. optB88-vdW is close kin to rev-vdW-DF2, so their agreement shows little. RPBE has no dispersion, so it binds large fragments too weakly, to the slab and to each other. A star marks what is adsorbed. Energies are electronic, with no zero-point energy unless they say so. PET-MAD ran with D3 dispersion. The slab is Ir72, with its lowest 36 atoms held, in a cell of 1.09 nm² by 22.5 Å, with a dipole correction. Its k-mesh is 2×2 shifted for structures and 3×3 shifted for energies, which are extrapolated from a Gaussian smearing of 0.2 eV. Each energy had a search for lower electronic states. rev-vdW-DF2's also tested for a magnet, and the other methods have spin only where it found one. In a bond or a structure the slab's atoms are marked (s) and the layer's (l), and z is from the slab's highest atom under the layer alone. Atoms count as bonded within 1.22 times the sum of their covalent radii plus 0.1 Å, and hollows of different stacking aren't told apart. Wavenumbers are with the slab held still, so by the reduced mass the stretch of a bond to one of its atoms is too low, by up to about half where that atom is much the lighter. The layer is held still too, so the stretch of a heavy atom's bond to one of its light atoms can be several times too low. The layer's copies are spectators, and whatever the equation names is added to them. Every structure has that same count, which stay whole on the slab but are arranged anew, and its energy is taken against the layer alone, as its own search arranged it, which needn't be the lowest way. What is added can squeeze the spectators into the rest of a small cell, which can cost more than on a wide face at this coverage. Only a metal atom that is added, bare or in a complex, may bond to spectators, and not if one of its ligands is their like. Any other bond to one counts as another species, and so as another step. Whether such a layer would form, or last at a process's temperature, isn't tested here. Each reactant and product is at its lowest found, in a cell of its own with the whole layer.", "the_layer_alone_in_rev-vdW-DF2": {"copies_by_their_bonds": {"O to 2 Ir": 4}}, "search": "The learned potential PET-MAD began 18 scans and 40 guesses with the bonds half made, tried tops in 64 further arrangements of the spectators, and refined the lowest. DFT tried 3 of its lowest paths, and a lower one may exist. Moves between sites, of the spectators too, are taken to be faster than the step.", "known_errors": ["Against 15 barriers of small molecules on Ru, Rh, Ir and NiAl, derived from measurements (three are those of functionals that match molecular beams, one of them RPBE), the mean absolute error was 0.41 eV (46% of the mean size) in rev-vdW-DF2, 0.50 (55%) in r²SCAN+rVV10, 0.35 (39%) in optB88-vdW and 0.16 (18%) in RPBE. On average rev-vdW-DF2 put the 7 from the gas 0.56 eV (77%) too low, the 5 splittings on the surface 0.29 eV (31%) too low and the 3 recombinations 0.28 eV (22%) too high. In rev-vdW-DF2, 29 differences between them of over 0.2 eV (0.87 on average) were 58% off, and 86% had the right sign. So rev-vdW-DF2 missed our pass mark (0.2 eV and 25%, with differences under 50% off and 85% right in sign). RPBE met it. Trends between faces are barely tested. No measured case had a halogen, a precursor or a large ligand, or was on Mo or a silicide.", "That check is of clean faces. Among spectators only two values were checked, water's binding among O on Ru and CO's barrier to burning among O on Rh (with 0.44 of a layer, against the measured 0.5), and the mean absolute error was 0.18 eV (20% of the mean size) in rev-vdW-DF2, 0.33 (37%) in r²SCAN+rVV10, 0.18 (21%) in optB88-vdW and 0.27 (30%) in RPBE. These are too few for a pass.", "A lower arrangement may exist. A fragment that is no step's reactant has seldom had such a start.", "Of 161 random states and tops on covered faces, a search twice as long from another seed found one lower by over 0.1 eV for 29 (18%), by 1.12 eV at most, and only a higher one for 25. It found one for 1 of the 2 that had none.", "In 14 random cases with no spin in the narrower cells, VASP's r²SCAN+rVV10 gave the saddles' heights over their two ends within 0.008 eV of this program's on average (1.0% of their mean size), and 0.04 eV at worst."], "outcome": "The top is a saddle that was converged on DFT's forces, with a negative curvature along its mode. DFT relaxations from its two sides gave the structures before and after it. Those could stop at 0.05 eV/Å, so either may be a shelf and no true minimum.", "top_above_the_reactants_eV": {"covered": {"rev-vdW-DF2": 2.64, "r²SCAN+rVV10": 2.7, "optB88-vdW": 2.76, "RPBE": 3.05, "range": "0.41 eV, 15% of their mean size (0.12 eV without RPBE)"}, "clean": {"rev-vdW-DF2": 2.07, "r²SCAN+rVV10": 2.1, "optB88-vdW": 2.17, "RPBE": 2.54}}, "top_above_the_free_molecule_eV": {"covered": {"rev-vdW-DF2": 0.59, "r²SCAN+rVV10": 0.43, "optB88-vdW": 0.73, "RPBE": 1.45, "range": "1.02 eV, 128% of their mean size (0.30 eV without RPBE)", "signs": "agree"}, "clean": {"rev-vdW-DF2": -0.38, "r²SCAN+rVV10": -0.62, "optB88-vdW": -0.23, "RPBE": 0.39}}, "top_above_the_products_eV": {"covered": {"rev-vdW-DF2": 0.72, "r²SCAN+rVV10": 0.78, "optB88-vdW": 0.65, "RPBE": 0.83, "range": "0.18 eV, 24% of their mean size (0.13 eV without RPBE)"}, "clean": {"rev-vdW-DF2": 1.3, "r²SCAN+rVV10": 1.4, "optB88-vdW": 1.34, "RPBE": 1.45}}, "reaction_energy_eV": {"covered": {"rev-vdW-DF2": 1.91, "r²SCAN+rVV10": 1.92, "optB88-vdW": 2.11, "RPBE": 2.22, "range": "0.31 eV, 15% of their mean size (0.20 eV without RPBE)", "signs": "agree"}, "clean": {"rev-vdW-DF2": 0.77, "r²SCAN+rVV10": 0.7, "optB88-vdW": 0.83, "RPBE": 1.08}}, "rise_of_the_top_from_the_clean_face_eV": {"rev-vdW-DF2": 0.97, "r²SCAN+rVV10": 1.04, "optB88-vdW": 0.96, "RPBE": 1.05, "range": "0.09 eV, 9% of their mean size (0.08 eV without RPBE)", "signs": "agree"}, "rates": {"about": "By transition-state theory, at kT/h over the highest in free energy of the top and the two sides, with no tunnelling, diffusion or count of equivalent paths. Where two fragments meet, a constant is per site, and is to be multiplied by both coverages. The adsorbate's atoms vibrate harmonically on a rigid slab, with imaginary modes and those under 50 cm⁻¹ raised to that, which understates the entropy of what is loosely bound. They leave out the layer's own vibrations and the entropy of its arrangements.", "°C": [200, 300, 400], "forward": {"rev-vdW-DF2_zero_point_change_to_the_top_eV": -0.07, "rev-vdW-DF2_prefactor_over_the_top_at_300_°C_per_s": "5.5e+11", "log10_rate_constant_per_s": {"rev-vdW-DF2": [-15.6, -10.9, -7.5], "r²SCAN+rVV10": [-16.3, -11.4, -7.9], "optB88-vdW": [-16.9, -11.9, -8.4], "RPBE": [-20.0, -14.5, -10.6], "range": [4.4, 3.6, 3.1], "range_without_RPBE": [1.3, 1.0, 0.9]}}, "backward": {"rev-vdW-DF2_zero_point_change_to_the_top_eV": -0.01, "rev-vdW-DF2_prefactor_over_the_top_at_300_°C_per_s": "4.9e+12", "log10_rate_constant_per_s": {"rev-vdW-DF2": [5.1, 6.4, 7.4], "r²SCAN+rVV10": [4.5, 5.9, 6.9], "optB88-vdW": [5.9, 7.1, 7.9], "RPBE": [4.0, 5.5, 6.6], "range": [1.9, 1.6, 1.3], "range_without_RPBE": [1.4, 1.2, 1.0]}}, "from_the_gas": {"about": "Of an ideal gas that is trapped at every collision, and then either leaves or takes this step, on 15 sites a nm². It assumes a free way to where the path begins, which may be a ready hole in the layer, so the real chance may be orders of magnitude lower.", "collisions_per_site_and_s_at_10_Pa": [15000.0, 14000.0, 13000.0], "log10_chance_per_collision_if_the_way_in_is_free": {"rev-vdW-DF2": [-10.6, -9.4, -8.6], "r²SCAN+rVV10": [-8.9, -8.0, -7.4], "optB88-vdW": [-12.1, -10.7, -9.7], "RPBE": [-19.7, -17.0, -15.0], "range": [10.8, 9.0, 7.6], "range_without_RPBE": [3.2, 2.7, 2.3]}}}, "in_rev-vdW-DF2": {"apart": {"CO*": "C to 1 Ir", "C*": "C to 5 Ir", "O*": "O to 3 Ir"}, "along_the_path": {"before": {"eV_against_the_top_on_the_structures_mesh": -1.65, "parting_C1–O2_Å": 1.18, "bonded": "C to 2 Ir"}, "top": {"eV_against_the_top_on_the_structures_mesh": 0.0, "parting_C1–O2_Å": 2.09, "bonded": "C to 3 Ir; O to 2 Ir"}, "after": {"eV_against_the_top_on_the_structures_mesh": -0.15, "parting_C1–O2_Å": 2.74, "bonded": "C to 3 Ir; O to 2 Ir"}}, "at_the_top": {"bonds_to_the_slab_Å": {"C1–Ir(s)": [1.96, 1.97, 1.97], "O2–Ir(s)": [1.97, 2.02]}, "bader_charge_e": -1.02, "bader_charges_e": {"C1": -0.31, "O2": -0.7}, "work_function_eV": {"the_layer_alone": 6.24, "with_it": 6.3}, "wavenumbers_cm-1": "235i 417 441 504 514 560", "to_the_nearest_spectators_Å": ["O2–O(l) 2.93", "O2–O(l) 3.17", "C1–O(l) 5.25"], "structure_Å": "C1 0.00 0.00 -0.17; O2 -1.08 -1.37 0.98; Ir(s) -1.37 0.59 -1.46; Ir(s) 0.84 -1.21 -1.46; Ir(s) 1.17 1.49 -0.72; Ir(s) -2.81 -1.08 -0.01; Ir(s) -0.54 -2.95 -0.07; O(l) -3.70 -0.14 1.43; O(l) -1.89 -4.42 0.68; O(l) 4.74 1.75 1.27"}}, "run_times": ["a search for a fragment's layers with the learned potential PET-MAD (94 atoms): 4,144 s on 16 vCPUs (AMD EPYC).", "anneals by molecular dynamics, and relaxations with a learned potential, and not DFT (76 atoms): 67 s on one shared H100.", "relaxations with a learned potential, and not DFT (76 atoms): 1 s on one shared H100.", "rev-vdW-DF2 relaxation of a slab in our DFT code, 4 runs (76 atoms): 75 to 136 s each on 16 vCPUs (AMD EPYC).", "rev-vdW-DF2 single point on a slab in our DFT code, with a search for lower electronic states, 4 runs (76 to 78 atoms): 27 to 1,235 s each on 16 vCPUs (AMD EPYC, Intel Xeon).", "a search for a fragment's poses with the learned potential PET-MAD (74 atoms): 159 s on 16 vCPUs (AMD EPYC).", "a search for a step's saddles with the learned potential PET-MAD, 2 runs (74 to 78 atoms): 866 to 1,695 s each on 16 vCPUs (AMD EPYC, Intel Xeon).", "a search for a fragment's poses among spectators with the learned potential PET-MAD (78 atoms): 304 s on 16 vCPUs (Intel Xeon).", "rev-vdW-DF2 search for a saddle and its ends in our DFT code, with the learned potential PET-MAD choosing the steps (78 atoms): 5,132 s on 16 vCPUs (Intel Xeon).", "r²SCAN+rVV10 single point on a slab in our DFT code, with a search for lower electronic states, 2 runs (76 to 78 atoms): 212 to 254 s each on 16 vCPUs (AMD EPYC, Intel Xeon).", "optB88-vdW single point on a slab in our DFT code, with a search for lower electronic states, 2 runs (76 to 78 atoms): 105 to 149 s each on 16 vCPUs (Intel Xeon).", "RPBE single point on a slab in our DFT code, with a search for lower electronic states, 2 runs (76 to 78 atoms): 45 to 96 s each on 16 vCPUs (AMD EPYC, Intel Xeon).", "rev-vdW-DF2 force constants of an adsorbate by finite differences in our DFT code (78 atoms): 214 s on 16 vCPUs (AMD EPYC)."]}